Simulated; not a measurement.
{"formula": "K2PrNdSe4", "space_group": "P2/m", "property": "relaxed structure and formation energy", "method": {"name": "r²SCAN+rVV10", "program": "our DFT code"}, "notes": ["A learned potential took the relaxation's first steps, and DFT finished it. No distortion of lower symmetry was looked for, except any that an order of spins or orbitals brings, so the crystal may be unstable against one.", "The hull is built from a list of measured and predicted phases of these elements, in the same method. Most of those were relaxed by a learned potential and then loosely by DFT, which in a few left the potential's cell as it was.", "A label such as K1 counts that element's sites, in the structure's order.", "The formation energy is relative to bcc K, double hcp Pr, double hcp Nd and trigonal Se.", "Our list of phases has no other structure of this formula, so none was compared.", "Pr and Nd are calculated as trivalent, with their 4f electrons held in the core, so those moments and levels are left out. Their PAW files are pslibrary's, regenerated with an added f projector that was set by agreement with VASP.", "Holding 4f in the core leaves false steps in formation energy from one lanthanide to the next. The energy above the hull mostly cancels these steps. A frozen 4f shell overstates the lanthanides' contraction. In our r²SCAN tests against measured cells, insulators' volumes were typically 2% too large with Pr or Nd and 1 to 2% too small with Dy to Tm, against 0.5% too large with Y, La or Lu.", "The gap in r²SCAN+rVV10 is usually too narrow, but the 4f levels that are left out, above all Pr's and Tb's, can really lie inside a wide gap, and make the real one narrower still."], "structure": {"cell": {"a": 7.498, "b": 4.329, "c": 7.975, "beta": 108.29}, "sites": [["K", "1a", 0, 0, 0], ["K", "1e", 0.5, 0.5, 0], ["Pr", "1f", 0, 0.5, 0.5], ["Nd", "1g", 0.5, 0, 0.5], ["Se", "2m", 0.2405, 0, 0.7157], ["Se", "2n", 0.2633, 0.5, 0.2852]], "relaxed_in": "r²SCAN+rVV10", "before_relaxation": {"source": "a calculated one from the Alexandria database", "space_group": "P2/m", "cell": {"a": 7.562, "b": 4.366, "c": 8.114, "beta": 108.1}, "sites": [["K", "1a", 0, 0, 0], ["K", "1e", 0.5, 0.5, 0], ["Pr", "1f", 0, 0.5, 0.5], ["Nd", "1g", 0.5, 0, 0.5], ["Se", "2m", 0.2389, 0, 0.712], ["Se", "2n", 0.2644, 0.5, 0.2887]]}}, "values": {"formation_energy_eV_per_atom": -2.031, "energy_above_hull_meV_per_atom": 0, "band_gap_eV": 2.15, "gap_is_direct": true, "least_direct_gap_eV": 2.15, "density_g_per_cm3": 4.59, "volume_Å3_per_atom": 30.72, "magnetic_order_without_4f_moments": "none", "dimensions_of_bonding": 3, "is_polar": false, "nearest_neighbours_Å": {"Nd–Se": 2.97, "Pr–Se": 2.99, "K–Se": 3.29}, "neighbours": {"K1": "6 Se at 3.31 Å [KSe₆ octahedron, angles 82 to 98°]", "K2": "6 Se at 3.29 Å [KSe₆ octahedron, angles 82 to 98°]", "Pr": "6 Se at 2.99 Å [PrSe₆ octahedron, angles 87 to 93°]", "Nd": "6 Se (2 at 2.97 and 4 at 2.98 Å) [NdSe₆ octahedron, angles 87 to 93°]", "Se1": "1 Nd at 2.97 Å, 2 Pr at 2.99 Å and 3 K (2 at 3.29 and 1 at 3.31 Å)", "Se2": "2 Nd at 2.98 Å, 1 Pr at 2.99 Å and 3 K (1 at 3.29 and 2 at 3.31 Å)"}, "lowest_mixture_of_other_formulas": [{"formula": "KNdSe2", "space_group": "R-3m", "share_of_atoms": 0.5, "formation_energy_eV_per_atom": -2.036, "structure_is_by_analogy": true}, {"formula": "KPrSe2", "space_group": "R-3m", "share_of_atoms": 0.5, "formation_energy_eV_per_atom": -2.027, "structure_is_by_analogy": true}], "energy_above_that_mixture_meV_per_atom": 0}, "notes_on_the_results": {"notes": ["Through its 6 Se, Pr shares edges with 2 Pr and 4 Nd. Through its 6 Se, Nd shares edges with 4 Pr and 2 Nd. That count leaves out K.", "No moments survive from a start with parallel spins.", "The band gap is direct, at Γ. The conduction bands are as low at the zone-boundary point k = (0.5, 0.5, −0.5), to within 0.01 eV. Here k is in the reciprocal axes of the conventional cell."], "on_the_method": {"known_error": "On compounds with a large volume per atom in our tests, it missed measured formation enthalpies by 0.06 eV per atom and volumes by 1.7% on average. Its competing phases and elements may have used any of our builds. Put on one zero, their energies agreed within 0.13 meV per atom in nine of ten, but about one magnetic run in fifty ended in another state."}}, "run_times": {"relaxation_and_ground_state": ["The learned potential PET-OMat, first guess at the structure, which DFT may not use (8 atoms): 14 s on 4 vCPUs (AMD EPYC).", "Our DFT code, r²SCAN+rVV10 single point, 2 runs (8 atoms): 14 s (36 k-points, spin-polarised) and 24 s (168 k-points) on 4 vCPUs (Intel Xeon).", "Our DFT code, r²SCAN+rVV10 relaxation (8 atoms, 36 k-points, 5 steps): 16 s on 4 vCPUs (Intel Xeon).", "Our DFT code, r²SCAN+rVV10 single point with band energies (8 atoms, 36 k-points, bands at 108 k-points): 12 s on 16 vCPUs (Intel Xeon).", "Our DFT code, r²SCAN+rVV10 single point with band energies (8 atoms, 36 k-points, bands at 20 k-points): 27 s on 4 vCPUs (Intel Xeon).", "Together these used 9.5 vCPU-minutes."]}}